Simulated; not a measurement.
{"formula": "MgHgS2", "space_group": "R3m", "property": "band gap", "method": {"name": "HSE06, without phonons or spin–orbit coupling, but for the values that name the coupling", "program": "dft", "known_error": "In our tests on 150 semiconductors to which it gave 1 to 4 eV, HSE06 missed the measured gap by 0.3 eV on average, and was up to about 1 eV too narrow in ionic ones."}, "notes": ["The change that spin–orbit coupling makes to the gap is from HSE06 made self-consistent with it."], "caution": "The crystal's structure or ground state is in some doubt; see the notes after the results.", "values": {"band_gap_eV": 1.69, "gap_type": "direct", "valence_top_at": "Γ", "conduction_bottom_at": "Γ", "least_direct_gap_eV": 1.69, "band_gap_with_spin_orbit_eV": 1.68, "least_direct_gap_with_spin_orbit_eV": 1.68}, "structure": {"cell": {"a": 4.107, "c": 19.958}, "sites": [["Mg", "3a", 0, 0, 0], ["Hg", "3a", 0, 0, 0.4967], ["S", "3a", 0, 0, 0.3685], ["S", "3a", 0, 0, 0.8772]], "relaxed_in": "r²SCAN", "starting_structure": "a calculated one from the Alexandria database"}, "ground_state": {"method": "r²SCAN", "program": "dft", "energy_above_hull_meV_per_atom": 40, "band_gap_eV": 1.13, "band_gap_with_spin_orbit_eV": 1.1, "magnetic_order": "none"}, "notes_on_the_results": {"notes": ["The remaining notes are on the crystal's structure and ground state.", "Another structure of this formula, one from Alexandria in space group Pna2_1, lies 5 meV per atom below the crystal."]}, "run_times": {"this_property": ["HSE06 single point, 2 runs (4 atoms): 7 s (32 k-points) and 9 s (196 k-points) on 16 vCPUs (AMD EPYC).", "HSE06+SOC single point (4 atoms, 32 k-points): 12 s on 16 vCPUs (AMD EPYC).", "Together these used 7.5 vCPU-minutes."]}}